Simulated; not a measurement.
{"formula": "DyVO4", "space_group": "I4_1/amd", "property": "the elastic constants, and the bulk, shear and Young's moduli", "method": {"name": "small strains, starting from the crystal as relaxed in PBE+U (U = 2.4 eV on V)", "program": "our DFT code", "run_in": "PBE+U", "as_run": ["Our DFT code strained the relaxed crystal, in PBE+U."], "in_general": "The cell is strained slightly along each independent direction, its atoms are relaxed, and the elastic constants are read from the stresses, in the ground state's own method and magnetic order. The moduli are Hill's means for a dense polycrystal at 0 K. They say how a perfect crystal gives at first, and nothing of when it yields or breaks. Our DFT code, VASP or ABINIT gives the forces and stresses, and our own scripts fit the constants to them. Outside our DFT code they also relax the atoms, and they correct VASP's stress for its cutoff.", "caveats": ["Our PAW files hold the 4f electrons of Dy in the core, as those of a trivalent ion, so its 4f moments and levels are left out unless a method treats that shell by name."]}, "notes": ["Our DFT code strained the relaxed crystal, in PBE+U."], "caution": "Some of these results are doubtful; see the notes after them.", "values": {"bulk_modulus_in_GPa": 129, "shear_modulus_in_GPa": 50, "Young's_modulus_in_GPa": 133}, "structure": {"origin_choice": 2, "cell": {"a": 7.193, "c": 6.317}, "sites": [["Dy", "4a", 0, 0.75, 0.125], ["V", "4b", 0, 0.25, 0.375], ["O", "16h", 0, 0.0662, 0.2005]], "relaxed_in": "PBE+U (U = 2.4 eV on V)", "starting_structure": "a measured one from the Crystallography Open Database"}, "notes_on_the_results": {"notes": ["Elastic constants in GPa (atoms relaxed under strains of about 1%, x along a and y in the plane of a and b): C₁₁ = 230, C₁₂ = 45.1, C₁₃ = 83.0, C₃₃ = 298, C₄₄ = 45.2, C₆₆ = 18.6.", "A polycrystal, by Hill's mean: bulk modulus 129 GPa, shear modulus 49.9 GPa, Young's modulus 133 GPa, Poisson's ratio 0.33. The crystal is so anisotropic that the mean is only a rough guide, since Reuss's and Voigt's bounds put the shear modulus between 41.5 and 58.3 GPa."]}, "run_times": {"this_calculation": ["Our DFT code, PBE+U relaxation in a fixed cell for the elastic constants, 2 runs (12 atoms, 5×5×5 k-mesh, 6 steps): 22 s each on 16 vCPUs (Intel Xeon).", "Our DFT code, PBE+U relaxation in a fixed cell for the elastic constants, 2 runs (12 atoms, 5×5×5 k-mesh, 4 steps): 15 to 24 s each on 4 vCPUs.", "Together these used 14 vCPU-minutes."]}}